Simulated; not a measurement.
{"formula": "K3In(AsO4)2", "space_group": "C2/m", "property": "electric field gradients and quadrupole couplings", "method": {"name": "r²SCAN", "program": "dft", "known_error": "In our tests on 74 crystals, 83 quadrupole couplings of various elements lay typically 10% from the measured ones, and within 25% four times in five, though small ones can be far off."}, "notes": ["The gradients are for atoms at rest. Vzz is the tensor's principal value of largest size. A coupling is the size of eQVzz/h, for the isotope's tabulated quadrupole moment Q (Stone, IAEA, INDC(NDS)-0833, 2021). A site's number counts its element's sites in the structure's order.", "Spin–orbit coupling is left out, which can move the gradients at and beside In. In our tests it moved some heavy elements' by next to nothing, and Bi's in Bi₂Se₃ by over half.", "The remaining notes are on the crystal's structure and ground state.", "The gap in r²SCAN is typically 20 to 30% too narrow, by our tests."], "values": {"sites": {"K1": {"Vzz_1e21_V_per_m2": -3.27, "asymmetry": 0.56, "isotope": "39K", "quadrupole_coupling_size_MHz": 4.77, "highest_NQR_line_MHz": 2.5}, "K2": {"Vzz_1e21_V_per_m2": -1.96, "asymmetry": 0.36, "isotope": "39K", "quadrupole_coupling_size_MHz": 2.85, "highest_NQR_line_MHz": 1.46}, "In": {"Vzz_1e21_V_per_m2": 3.26, "asymmetry": 0.48, "isotope": "115In", "quadrupole_coupling_size_MHz": 60.8, "highest_NQR_line_MHz": 9.94}, "As": {"Vzz_1e21_V_per_m2": -4.38, "asymmetry": 0.55, "Vzz_axis": "towards a neighbouring O", "isotope": "75As", "quadrupole_coupling_size_MHz": 32.9, "highest_NQR_line_MHz": 17.3}, "O1": {"Vzz_1e21_V_per_m2": 14.2, "asymmetry": 0.26, "isotope": "17O", "quadrupole_coupling_size_MHz": 8.78, "highest_NQR_line_MHz": 2.6}, "O2": {"Vzz_1e21_V_per_m2": 12.6, "asymmetry": 0.02, "isotope": "17O", "quadrupole_coupling_size_MHz": 7.82, "highest_NQR_line_MHz": 2.35}, "O3": {"Vzz_1e21_V_per_m2": 13.0, "asymmetry": 0.28, "isotope": "17O", "quadrupole_coupling_size_MHz": 8.05, "highest_NQR_line_MHz": 2.38}}}, "structure": {"cell": {"a": 9.386, "b": 5.705, "c": 7.985, "beta": 89.91}, "sites": [["K", "2a", 0, 0, 0], ["K", "4i", 0.3041, 0, 0.7822], ["In", "2c", 0, 0, 0.5], ["As", "4i", 0.3475, 0, 0.2974], ["O", "4i", 0.227, 0, 0.4535], ["O", "4i", 0.269, 0, 0.1104], ["O", "8j", 0.0441, 0.2589, 0.6931]], "relaxed_in": "r²SCAN", "starting_structure": "a calculated one, made by putting other elements into a structure from the Materials Project or the Crystallography Open Database and relaxing it with the learned potential PET-OMat"}, "ground_state": {"method": "r²SCAN", "program": "dft", "energy_above_hull_meV_per_atom": 0, "magnetic_order": "none"}, "notes_on_the_results": {"notes": ["By Löwdin's projections, As's p orbital along the axis of Vzz holds 0.67 electrons, and the two across it 0.69 each on average. These counts move charge from anions to cations, so they compare only between sites with like neighbours, and to about 0.03 electron. In our tests an imbalance of under 0.2 electron followed the gradient poorly."]}, "run_times": {"this_property": ["r²SCAN single point with electric field gradients (14 atoms, 180 k-points): 23 s on 4 vCPUs (Intel Xeon).", "r²SCAN single point (14 atoms, 180 k-points): 31 s on 4 vCPUs (Intel Xeon).", "Together these used 3.6 vCPU-minutes."]}}